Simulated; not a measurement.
{"formula": "Li7IrO6", "space_group": "R3", "property": "Bader charges", "method": {"name": "r²SCAN, with Bader's analysis of the density", "program": "our DFT code", "known_error": "In our tests on over 100 crystals, our DFT code's and VASP's mean charges of an element differed by 0.01 e in the median, and by about 0.3 e at most, in perchlorates, where our DFT code's match a calculation with all the electrons."}, "notes": ["Sites are numbered by element in the order of the structure's list, and are given only where an element's atoms differ by 0.05 e or more.", "A range is over the atoms of one site, which the magnetic order or its distortion makes unlike.", "A Bader charge is not an oxidation state: in a salt it's usually smaller, and in an alloy it also counts how the atoms share the space.", "Our own script averages the atoms' charges, and gives any maximum of the density on a bond between two like atoms of a non-metal or metalloid to those atoms.", "The values leave out spin–orbit coupling.", "The remaining notes are on the crystal's structure and ground state.", "The magnetic orders were compared without spin–orbit coupling, which is strong on Ir, and can change which is lowest.", "r²SCAN can choose the wrong magnetic order, or give one to a crystal that really has none."], "caution": "The crystal's structure or ground state is in some doubt; see the notes after the results.", "values": {"mean_charges_e": {"Li": 0.88, "Ir": 1.93, "O": -1.35}, "charges_of_unlike_sites_e": {"O1": {"from": -1.39, "to": -1.29}, "O2": {"from": -1.4, "to": -1.32}}, "mean_basin_volumes_Å3": {"Li": 2.9, "Ir": 11.5, "O": 15.5}}, "structure": {"cell": {"a": 5.52, "c": 14.197}, "sites": [["Li", "3a", 0, 0, 0], ["Li", "9b", 0.0102, 0.6229, 0.4564], ["Li", "9b", 0.0116, 0.2848, 0.5682], ["Ir", "3a", 0, 0, 0.3461], ["O", "9b", 0.0461, 0.3743, 0.0944], ["O", "9b", 0.0528, 0.7007, 0.9317]], "relaxed_in": "r²SCAN", "starting_structure": "a calculated one from the Open Quantum Materials Database"}, "ground_state": {"method": "r²SCAN", "program": "our DFT code", "energy_above_hull_meV_per_atom": 34, "magnetic_order": "antiferromagnetic"}, "notes_on_the_results": {"notes": ["The remaining notes are on the crystal's structure and ground state.", "In its magnetic order, a distortion strains the crystal by up to 1.8% and shifts atoms by up to 0.07 Å, which is averaged out in the structure that is given.", "Without a U, the gap in r²SCAN of a compound with moments on an open d shell can be several times too narrow.", "By the formula's charges, its Ir has four 5d electrons, and in an octahedron spin–orbit coupling usually leaves such an ion with no moment (J = 0). So the real crystal may well have no moments on Ir, and no order of them. In our tests K₂OsBr₆ and Ba₂YIrO₆ kept their moments even with the coupling, though both are really non-magnetic (Warzanowski et al., doi:10.1103/PhysRevB.108.125120, 2023; and Hammerath et al., arXiv:1707.06027, 2017)."]}, "run_times": {"this_property": ["Our DFT code, r²SCAN single point with Bader charges (28 atoms, 150 k-points, spin-polarised): 73 s on 16 vCPUs (Intel Xeon)."]}}